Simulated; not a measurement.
{"formula": "Hf4Nb2Ga3C3", "space_group": "C2/c", "property": "orbital make-up of the electronic states", "method": {"name": "r²SCAN, with Löwdin's projections of the states", "program": "our DFT code", "known_error": "In our tests on 61 crystals, our DFT code and VASP agreed within 0.05 eV on a centre and 1 point on a share nine times in ten, but another choice of orbitals often changes a share by 10 to 60% of itself, and typically moves a centre by 0.1 eV, or by 0.3 for an early metal's d and 0.7 for a metal's p."}, "notes": ["Our DFT code projects the states on free atoms' orbitals, made orthogonal by Löwdin's method, and our own script averages over energy, so counts and shares are approximate.", "A shell's centre is the mean energy of the middle 80% of its filled states, over all its element's atoms, and its marks are the means around their 10% and 90% points. Its count includes its share of the bonds, so a formally empty shell has one too.", "Energies are from the Fermi level, and states are counted down to −17 eV. A shell may have gaps between its marks, so its centre is a mean and needn't be a level. Weight in a distant band can pull a mark far out, and the centre too.", "Densities of states are of both spins, and are converged to about 5%, except beside narrow peaks and in dips. Those at the Fermi level are averaged over about 0.1 eV, so beside a steep edge they take in its tail.", "The rest of the states lies in shells that aren't named, such as most elements' outer s, or in no orbital, as between the atoms. Most metals' empty p shells aren't projected on, so their neighbours' counts and shares take in part of that weight.", "These states are calculated without spin–orbit coupling, which would split Hf 5d."], "structure": {"cell": {"a": 9.684, "b": 5.595, "c": 14.118, "beta": 103.19}, "sites": [["Hf", "8f", 0.1147, 0.0803, 0.0937], ["Hf", "8f", 0.2173, 0.0848, 0.4063], ["Nb", "8f", 0.0569, 0.4156, 0.9167], ["Ga", "4e", 0, 0.8844, 0.25], ["Ga", "8f", 0.1506, 0.4324, 0.2491], ["C", "4c", 0.25, 0.25, 0], ["C", "8f", 0.0832, 0.2499, 0.5]], "relaxed_in": "r²SCAN", "starting_structure": "a calculated one from the Open Quantum Materials Database"}, "values": {"filled_shells": {"Hf 5d": {"electrons_per_atom": 2.9, "centre_eV": -3.0, "lower_mark_eV": null, "upper_mark_eV": -0.6}, "Nb 4d": {"electrons_per_atom": 4.0, "centre_eV": -2.99, "lower_mark_eV": null, "upper_mark_eV": -0.7}, "Ga 4s": {"electrons_per_atom": 1.2, "centre_eV": -6.19, "lower_mark_eV": -8.5, "upper_mark_eV": -3.0}, "Ga 4p": {"electrons_per_atom": 2.2, "centre_eV": -2.56, "lower_mark_eV": -6.9, "upper_mark_eV": -0.9}, "C 2p": {"electrons_per_atom": 3.2, "centre_eV": -3.95, "lower_mark_eV": -5.5, "upper_mark_eV": -2.5}}, "states_at_the_fermi_level_per_eV_per_atom": 0.34, "mean_states_per_eV_per_atom_in_ranges_from_the_fermi_level": {"−1.5 to 0 eV": 0.42, "−0.3 to 0 eV": 0.34, "0 to 0.3 eV": 0.29, "0 to 1.5 eV": 0.36}, "shares_at_the_fermi_level_percent": {"Hf 5d": 48, "Nb 4d": 33, "Ga 4p": 10, "C 2p": 3, "Ga 4s": 1, "the rest": 5}, "states_at_the_fermi_level_per_eV_per_atom_of_its_element": {"Hf 5d": 0.49, "Nb 4d": 0.67, "Ga 4s": 0.014, "Ga 4p": 0.14, "C 2p": 0.04}}, "ground_state": {"method": "r²SCAN", "program": "our DFT code", "energy_above_hull_meV_per_atom": 13, "magnetic_order": "none"}, "notes_on_the_results": {"notes": ["Part of Hf 5d lies far down, among the s bands, which pull its lower mark down to −8.3 eV, so that isn't given as a value.", "Part of Nb 4d lies far down, among the s bands, which pull its lower mark down to −7.5 eV, so that isn't given as a value.", "Within 1.5 eV of the Fermi level the density of states, per eV and atom and averaged over about 0.1 eV, is highest (0.82) at the lower end of that range. Within 1.5 eV of the Fermi level it is lowest (0.24) at +0.50 eV."]}, "run_times": {"this_property": ["Our DFT code, r²SCAN single point with density of states (24 atoms, 192 k-points, 980-point k-mesh for the density of states): 3.9 min on 16 vCPUs (Intel Xeon)."]}}